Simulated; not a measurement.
{"subject": "Diffusion of one Ni adatom on Pt(111) under 1.5% of biaxial compression", "series": ["Adatoms on Pt(111) under 1.5% of biaxial compression, in which the adatom changes", "Ni adatoms on Pt(111), under strain, in which the biaxial strain changes"], "substrate": "The cell has Pt₆₄ and one adatom, in 10.94 × 10.94 Å at 60°, and is 22.3 Å high. It was cut from the fcc crystal (a = 3.926 Å in r²SCAN+rVV10), with close-packed rows along x, and its lowest 32 atoms are held. The clean slab was relaxed in each semilocal method, also from one random shake, which found nothing lower by over 0.02 eV. No other reconstruction was tried, whatever the real face does.", "method": {"r²SCAN+rVV10": "Plane-wave PAW in the DFT code, with a cutoff of 570 eV (the middle of a smooth one), 3 × 3 k-points centred on Γ, Gaussian smearing of 0.15 eV extrapolated to zero, and a dipole correction. Spin is collinear, with a free moment. Each site and saddle is converged to 0.03 eV/Å on DFT's own forces, and each saddle's DFT curvature along its path is negative or nearly zero, unless a doubt says otherwise. Forces had an SCF tolerance of 1e-6 eV an atom, which is looser than the default. Each energy had the default, and the program's search for lower electronic states.", "PBEsol": "Converged in the same way at its own lattice constant (-0.2%), with a cutoff of 420 eV. Its points began at r²SCAN+rVV10's, and it had no search of its own for other sites or paths.", "RPBE": "Converged in the same way at its own lattice constant (+1.7%), with a cutoff of 420 eV. Its points began at r²SCAN+rVV10's, and it had no search of its own for other sites or paths.", "search": "The learned potential PET-OMat-S v1.0.0, corrected to this case's 17 r²SCAN+rVV10 points, proposed the structures. From 6 unlike places it found 2 sites and traced 1 path between sites, and 4 exchanges with one surface atom, of which DFT followed the lowest if it came within about 0.6 eV of the hops. Every energy here is DFT's, but which sites a saddle joins, and the stability of each point in other directions, rest on that corrected potential. An exchange that DFT didn't follow can still end far below the adatom's lowest site.", "left_out": "The energies have no zero-point or thermal part, and no spin–orbit coupling. The cell is neutral, and the surface has no defects but those named."}, "known_errors": ["No measurement on a strained, capped, alloyed or partly covered metal was compared. Against 87 measured barriers on flat faces, mostly of metals, r²SCAN+rVV10's median error is 26% (0.08 eV), more often too high than too low, which misses our mark of 20%. Between cases that share an adatom or a substrate and differ by over 0.1 eV, it has the right order in 169 of 186 pairs, with a mean error of 47% of the mean difference. The measurements have errors too, and those of different laboratories sometimes differ severalfold. On the 67 that all three have, the median errors are 25% in r²SCAN+rVV10, 26% in PBEsol and 19% in RPBE.", "Against 26 measured adsorption energies of metal atoms, nearly all on metals, r²SCAN+rVV10's median error is 26% (0.53 eV; always guessing the measured median gives 15%), and it binds too strongly in 21. That misses our mark of 10%.", "A harder search from other starts, begun on another potential, was made for 24 random cases of this sort. It changed none of 31 barriers by over 0.03 eV, and 2 more had a value in only one of the searches. Rearranged structures are only met by chance, and it met one over 0.1 eV below the usual search's lowest in 1 of those cases. In one its lowest site was 1.6 eV (20%) higher.", "In 15 random cases on flat metals, two more layers with a finer k-mesh and more vacuum changed barriers by a mean of 0.01 eV (2% of their mean size) and at most 0.03 eV, and adsorption energies by a mean of 0.04 eV (1% or less of their mean size) and at most 0.14 eV. In 1 case the larger cell gave no barrier. In one more the two cells' lowest sites were unlike structures, 2.8 eV apart.", "In 11 random cases on flat metals, a wider cell changed barriers by a mean of 0.01 eV (3% of their mean size) and at most 0.07 eV, and adsorption energies by a mean of 0.04 eV (1% of their mean size) and at most 0.11 eV. In one more the two cells' lowest sites were unlike structures, 1.1 eV apart."], "meanings": "An adsorption energy is from the clean slab and the free atom, and is negative where the atom binds. A barrier for hopping is the highest saddle on the lowest route that was found from the adatom's lowest site to a copy of it, less that site's energy. A structure counts as rearranged, and not as a site, if an atom of the slab has left its place, or if the adatom lies over 2 Å below where it would touch the slab from above (by covalent radii).", "doubts": ["Some of these results are doubtful; see the notes after them."], "energies_eV": {"barrier for hopping, in the easiest direction": {"r²SCAN+rVV10": 0.244, "PBEsol": 0.243, "RPBE": 0.216}, "adsorption energy": {"r²SCAN+rVV10": -4.137, "PBEsol": -4.325, "RPBE": -3.342}}, "agreement_between_methods": ["The barrier for hopping spans 0.028 eV among these 3 methods, or 12% of their mean size.", "The adsorption energy spans 0.983 eV among these 3 methods, or 25% of their mean size.", "They agree on the sign of each energy that more than one of them gives."], "rates_per_second": {"about": "At 25, 100, 250 and 400 °C, for crossing one copy of that saddle from the site that its barrier counts from, by transition-state theory with no tunnelling or recrossing. Every method takes r²SCAN+rVV10's prefactors, which treat the adatom alone, on a held slab, as a quantum harmonic oscillator. The prefactors haven't been checked against measurements, and an error of 0.1 eV in a barrier changes a rate 49-fold at 25 °C and 5.6-fold at 400 °C.", "hopping, in the easiest direction": {"prefactor": "3.1e12, 3.1e12, 3.1e12, 3.1e12 (from vibrations of 4.0, 4.0 and 7.1 THz at the site, and 5.1 and 7.1 THz across the saddle)", "r²SCAN+rVV10": "2.3e8, 1.6e9, 1.4e10, 4.6e10", "PBEsol": "2.4e8, 1.6e9, 1.4e10, 4.6e10", "RPBE": "6.9e8, 3.7e9, 2.5e10, 7.4e10", "fastest_over_slowest": "3, 2.4, 1.9, 1.6"}}, "routes_in_r²SCAN+rVV10": {"barrier for hopping, in the easiest direction": "Routes of this height span the whole plane. On the corrected potential one of them has 2 moves, of 1.6 and 1.6 Å, and advances by (-1.4, -2.4) Å."}, "sites_and_saddles_in_r²SCAN+rVV10": {"lowest site": {"place": "an fcc hollow (above no atom of the second layer)", "nearest_neighbours_A": "3 Pt at 2.43", "height_over_the_clean_slab's_outermost_atom_A": 1.87, "most_displaced_atom_of_the_slab": "Pt, by 0.07 Å", "adatom's_Bader_charge_e": 0.54, "adatom's_Hirshfeld_moment_muB": 1.3, "cell's_moment_muB": 1.92, "change_in_the_work_function_eV": -0.72, "atoms_around_the_adatom_A": "Ni 0.00 0.00 0.00; Pt 0.00 1.62 -1.81; Pt -1.41 -0.81 -1.81; Pt 1.41 -0.81 -1.81; Pt -2.74 1.58 -1.86; Pt 2.74 1.58 -1.86; Pt 0.00 -3.17 -1.86"}, "saddle of the hop": {"energy_over_the_lowest_site_eV": 0.244, "place": "a bridge", "nearest_neighbours_A": "2 Pt at 2.37", "height_over_the_clean_slab's_outermost_atom_A": 1.84, "most_displaced_atom_of_the_slab": "Pt, by 0.14 Å", "adatom's_Bader_charge_e": 0.54, "adatom's_Hirshfeld_moment_muB": 1.31, "cell's_moment_muB": 1.9, "change_in_the_work_function_eV": -0.68, "adatom's_rough_share_of_the_motion_along_the_path": 0.89, "atoms_around_the_adatom_A": "Ni 0.00 0.00 0.00; Pt 1.46 0.01 -1.87; Pt -1.46 0.01 -1.87; Pt 0.00 -2.32 -1.71; Pt 0.00 2.33 -1.71; Pt 2.75 -2.38 -1.84; Pt -2.75 -2.38 -1.84; Pt 2.75 2.39 -1.84; Pt -2.75 2.39 -1.84"}, "other site 1": {"energy_over_the_lowest_site_eV": 0.026, "place": "an hcp hollow (above an atom of the second layer)", "nearest_neighbours_A": "3 Pt at 2.43", "height_over_the_clean_slab's_outermost_atom_A": 1.87, "most_displaced_atom_of_the_slab": "Pt, by 0.07 Å", "adatom's_Bader_charge_e": 0.55, "adatom's_Hirshfeld_moment_muB": 1.34, "cell's_moment_muB": 2.21, "change_in_the_work_function_eV": -0.72, "atoms_around_the_adatom_A": "Ni 0.00 0.00 0.00; Pt -1.40 0.81 -1.81; Pt 0.00 -1.62 -1.81; Pt 1.40 0.81 -1.81; Pt -2.74 -1.58 -1.86; Pt 0.00 3.17 -1.86; Pt 2.74 -1.58 -1.86; Pt 0.00 0.00 -4.16"}}, "clean_surface": {"work_function_eV": {"r²SCAN+rVV10": 5.85, "PBEsol": 5.82, "RPBE": 5.57}, "top_layer's_d_band_centre_from_the_Fermi_level_eV": {"r²SCAN+rVV10": {"Pt": -2.41}}}, "free_atom": {"moment_muB": {"r²SCAN+rVV10": 2.0, "PBEsol": 2.0, "RPBE": 2.0}}, "notes_on_the_results": {"doubts": ["For the clean slab, the program warned in r²SCAN+rVV10 that it couldn't rule out a lower magnetic state."]}, "run_times": ["r²SCAN+rVV10 relaxation of a bulk metal in the DFT code (1 atoms): 10 s on 8 vCPUs (AMD EPYC).", "r²SCAN+rVV10 relaxation of a clean slab (64 atoms): 1,061 s on 16 vCPUs (AMD EPYC).", "search for sites and paths on the learned potential PET-OMat-S v1.0.0 (65 atoms): 1,031 s on 8 vCPUs (AMD EPYC).", "r²SCAN+rVV10 single points that steer the search in the DFT code, 5 runs (65 atoms): 19 to 20 s each on one H100.", "search for sites and paths on the learned potential PET-OMat-S v1.0.0, corrected to the DFT points so far, 2 runs (65 atoms): 65 to 153 s each on 8 vCPUs (Intel Xeon).", "r²SCAN+rVV10 points that settle a minimum, and its search for lower states, in the DFT code, 2 runs (65 atoms): 42 to 46 s each on one H100.", "r²SCAN+rVV10 points that settle a saddle, and its search for lower states, in the DFT code (65 atoms): 63 s on one H100.", "r²SCAN+rVV10 single point of a clean slab, with the search for lower states, in the DFT code (64 atoms): 2,385 s on 16 vCPUs (Intel Xeon 6975P-C).", "r²SCAN+rVV10 states of a free atom in the DFT code (1 atoms): 123 s on 8 vCPUs (AMD EPYC).", "r²SCAN+rVV10 single points for the adatom's vibrations in the DFT code, 2 runs (65 atoms): 42 to 50 s each on one H100.", "PBEsol relaxation of a bulk metal in the DFT code (1 atoms): 7 s on 8 vCPUs (AMD EPYC).", "PBEsol relaxation of a clean slab, 2 runs (64 atoms): 53 to 374 s each on 16 vCPUs (AMD EPYC).", "PBEsol single point of a clean slab, with the search for lower states, in the DFT code (64 atoms): 192 s on 16 vCPUs (AMD EPYC).", "PBEsol states of a free atom in the DFT code (1 atoms): 58 s on 8 vCPUs (AMD EPYC).", "PBEsol points that settle a minimum, and its search for lower states, in the DFT code, 2 runs (65 atoms): 31 to 40 s each on one H100.", "PBEsol points that settle a saddle, and its search for lower states, in the DFT code (65 atoms): 41 s on one H100.", "RPBE relaxation of a bulk metal in the DFT code (1 atoms): 8 s on 8 vCPUs (AMD EPYC).", "RPBE relaxation of a clean slab, 2 runs (64 atoms): 25 to 368 s each on 16 vCPUs (AMD EPYC, Intel Xeon).", "RPBE single point of a clean slab, with the search for lower states, in the DFT code (64 atoms): 284 s on 16 vCPUs (Intel Xeon).", "RPBE states of a free atom in the DFT code (1 atoms): 18 s on 8 vCPUs (AMD EPYC).", "RPBE points that settle a minimum, and its search for lower states, in the DFT code, 2 runs (65 atoms): 36 to 41 s each on one H100.", "RPBE points that settle a saddle, and its search for lower states, in the DFT code (65 atoms): 33 s on one H100."]}